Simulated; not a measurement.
{"formula": "Li4MnSbO6", "space_group": "C2", "property": "effective masses", "method": {"name": "r²SCAN+U without spin–orbit coupling or phonons, as the bare bands' conductivity masses, averaged over each edge's carriers at 300 K", "program": "The DFT code and BoltzTraP2 26.3.1"}, "notes": ["A carrier's mass is the harmonic mean over directions.", "The distance to the next band is the least at one k-point, among the states within 0.1 eV of the edge.", "The masses are averaged over magnetic domains.", "The moments are held in their order, which a real crystal may have lost at 300 K. Another order, even of nearly the same energy, can halve or double a heavy mass.", "These masses can depend strongly on the U, and with the same U two codes differed by a quarter in one of our tests. Real carriers in such a crystal may hop as small polarons, which are left out.", "The remaining notes are on the crystal's structure and ground state.", "In our tests on oxides, the gap in r²SCAN with a U missed measured ones by 0.5 eV on average, and was about as often too wide as too narrow.", "r²SCAN+U can choose the wrong magnetic order, or give one to a crystal that really has none."], "caution": "Some of these results are doubtful; see the notes after them.", "values": {"electron_mass_mₑ": 9.2, "electron_masses_by_direction_mₑ": {"at 4° from a": 6.9, "at 4° from the normal to the ab plane": 10, "along b": 12}, "electron_density_of_states_mass_mₑ": 9.7, "effective_density_of_conduction_states_at_300_K_per_cm3": 7.6e+20, "distance_to_the_next_conduction_band_of_its_spin_eV": 1.49, "hole_mass_mₑ": 8.1, "hole_masses_by_direction_mₑ": {"along b": 5.7, "at 14° from the normal to the ab plane": 6.6, "at 14° from a": 23}, "hole_density_of_states_mass_mₑ": 7.6, "effective_density_of_valence_states_at_300_K_per_cm3": 5.2e+20, "distance_to_the_next_valence_band_of_its_spin_eV": 1.66}, "structure": {"cell": {"a": 5.094, "b": 9.048, "c": 5.096, "beta": 108.11}, "sites": [["Li", "2a", 0, 0, 0], ["Li", "2a", 0, 0.3141, 0], ["Li", "2a", 0, 0.6567, 0], ["Li", "2b", 0, 0.1589, 0.5], ["Mn", "2b", 0, 0.8276, 0.5], ["Sb", "2b", 0, 0.4952, 0.5], ["O", "4c", 0.2295, 0.6516, 0.7359], ["O", "4c", 0.237, 0.4841, 0.2608], ["O", "4c", 0.2446, 0.8362, 0.2804]], "relaxed_in": "r²SCAN+U (U = 1.7 eV on Mn)", "starting_structure": "a calculated one from the Open Quantum Materials Database"}, "ground_state": {"method": "r²SCAN+U", "program": "dft", "energy_above_hull_meV_per_atom": 8, "magnetic_order": "antiferromagnetic"}, "notes_on_the_results": {"notes": ["The gap of these bands, 1.33 eV, is well under HSE06's, 2.82, but HSE06 can overstate the gaps of such compounds, so either may be the nearer.", "The magnetic cell is twice as large as the crystal's primitive cell. That folds the bands, so the next band can be the same one, brought from another wavevector."], "on_the_method": {"known_error": "We have no test on magnets or on bands as narrow as its electrons' and holes', whose masses depend strongly on the functional and the U, and whose real carriers often hop as small polarons."}}, "run_times": {"this_property": ["r²SCAN+U single point with band energies, 5 runs (24 atoms, 180 k-points, spin-polarised): from 27 s (bands at 1 k-point) to 2.1 min (bands at 132 k-points) on 16 vCPUs, summing to 7.2 min.", "BoltzTraP2, band interpolation and Boltzmann transport (24 atoms, 4 bands, 399 irreducible k-points): 3 s on 4 vCPUs (Intel Xeon).", "Together these used 1.9 vCPU-hours."]}}